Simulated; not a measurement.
{"formula": "C3H9Cl3MnN2O2", "space_group": "Pca2_1", "property": "relaxed structure and formation energy", "method": {"name": "r²SCAN+U+rVV10 (U = 1.7 eV on Mn)", "program": "dft", "known_error": "On molecular and organic crystals with hydrogen in our tests, none with a Hubbard U, it put 14 formation energies 0.1 eV per atom below their measured enthalpies, and made volumes 5% too small, on average. Its competing phases and elements may have used any of our builds. Put on one zero, their energies agreed within 0.13 meV per atom in nine of ten, but about one magnetic run in fifty ended in another state."}, "notes": ["The hull is built from a list of measured and predicted phases of these elements, in the same method. Most of those were relaxed by a learned potential and then loosely by DFT, which in a few left the potential's cell as it was.", "The energies of the metals with a U, and of O₂, F₂ and Cl₂, each have a shift that is fitted to measured formation enthalpies.", "The formation energy leaves out zero-point energy, which matters with so much hydrogen, and in our tests those of compounds rich in N–H bonds lay 0.06 to 0.19 eV per atom below their measured enthalpies.", "An organic compound can lie far above the hull and still keep, since its bonds change only over high barriers.", "The groups are judged by their atoms' distances, and leave out bonds to metals.", "A label such as N1 counts that element's sites, in the structure's order.", "Our list of phases has no other structure of this formula, so none was compared.", "In our tests on oxides of divalent Mn or Ni, the gap in r²SCAN with a U was mostly too narrow, by up to 1.8 eV.", "r²SCAN+U+rVV10 can choose the wrong magnetic order, or give one to a crystal that really has none."], "values": {"formation_energy_eV_per_atom": -0.722, "energy_above_hull_meV_per_atom": 128, "band_gap_eV": 4.17, "gap_is_direct": false, "least_direct_gap_eV": 4.19, "density_g_per_cm3": 1.86, "volume_Å3_per_atom": 11.87, "magnetic_order": "antiferromagnetic", "kind_of_order_is_decided_in_this_method": true, "net_moment_μB_per_formula_unit": 0.0, "covalent_groups_of_non_metals_per_formula_unit": {"C3H5N2": 1, "H2O": 2}, "dimensions_of_bonding": 1, "is_polar": true, "nearest_neighbours_Å": {"H–O": 0.98, "N–H": 1.02, "H–C": 1.08, "H–Cl": 2.13, "Mn–O": 2.19}, "neighbours": {"N1 and N2": "1 H at 1.02 to 1.03 Å and 2 C at 1.33 to 1.37 Å (C–N–C 110°)", "H1": "1 N at 1.03 Å, facing 1 Cl at 2.13 Å (N–H···Cl 163°)", "H2, H6 and H9": "1 C at 1.08 Å", "H3, H5, H7 and H8": "1 O at 0.98 Å, facing 1 Cl at 2.15 to 2.18 Å (O–H···Cl 162 to 171°)", "H4": "1 N at 1.02 Å, facing 1 Cl at 2.28 Å (N–H···Cl 162°)", "Mn": "2 O at 2.19 and 2.20 Å (88° apart) and 4 Cl (1 at 2.49, 2 at 2.54 and 1 at 2.55 Å) [MnO₂Cl₄ octahedron, angles 85 to 95°]", "C1": "1 H at 1.08 Å and 2 N at 1.33 Å (N–C–N 107°)", "C2 and C3": "1 H at 1.08 Å, 1 C at 1.36 Å and 1 N at 1.37 Å (C–C–N 106 to 107°)", "O1 and O2": "2 H at 0.98 Å (106° apart) and 1 Mn at 2.19 to 2.20 Å", "Cl1": "1 H at 2.28 Å (bonded to another atom) and 2 Mn at 2.54 and 2.55 Å (Mn–Cl–Mn 125°)", "Cl2": "2 H at 2.15 and 2.16 Å (bonded to other atoms) and 1 Mn at 2.49 Å", "Cl3": "3 H (1 at 2.13, 1 at 2.16 and 1 at 2.18 Å) (bonded to other atoms) and 1 Mn at 2.54 Å"}, "lowest_mixture_of_other_formulas": [{"formula": "NH4Cl", "space_group": "P-43m", "share_of_atoms": 0.6, "formation_energy_eV_per_atom": -0.687, "structure_is_from": "the Materials Project"}, {"formula": "MnCl2·H2O", "space_group": "Pnma", "share_of_atoms": 0.15, "formation_energy_eV_per_atom": -1.381}, {"formula": "MnCO3", "space_group": "R-3c", "share_of_atoms": 0.125, "formation_energy_eV_per_atom": -1.842, "structure_is_from": "the Materials Project"}, {"formula": "C", "share_of_atoms": 0.125}], "energy_above_that_mixture_meV_per_atom": 128}, "measured": ["Measured at an unlisted temperature: a = 11.623 Å, b = 9.354 Å and c = 9.114 Å (Zhang et al., Acta Crystallographica E, 2006; COD 2209482). The relaxed volume is 4.2% smaller. In the measured cell, the relaxed fractional coordinates put every atom but H within 0.09 Å of its measured place, and every H within 0.27 Å. A measured place of H is often rough, above all where it was found with X-rays, which hardly see H and put it too near the atom that it is bonded to.", "Measured: volume 12.39 Å³/atom (293 K, diffraction)."], "structure": {"cell": {"a": 11.466, "b": 9.199, "c": 9.003}, "sites": [["N", "4a", 0.0391, 0.058, 0], ["N", "4a", 0.1176, 0.8587, 0.072], ["H", "4a", -0.017, 0.1304, 0.9508], ["H", "4a", 0.0331, 0.1485, 0.4317], ["H", "4a", 0.1264, 0.6643, 0.6477], ["H", "4a", 0.13, 0.7495, 0.0859], ["H", "4a", 0.1424, 0.3503, 0.5102], ["H", "4a", 0.1553, 0.2078, 0.1076], ["H", "4a", 0.1887, 0.6606, 0.8019], ["H", "4a", 0.2031, 0.3474, 0.354], ["H", "4a", 0.2571, 0.9491, 0.2025], ["Mn", "4a", 0.0023, 0.5176, 0.3266], ["C", "4a", 0.0312, 0.9141, 0.9917], ["C", "4a", 0.1326, 0.096, 0.0873], ["C", "4a", 0.1825, 0.9694, 0.133], ["O", "4a", 0.1119, 0.6608, 0.7548], ["O", "4a", 0.1268, 0.3528, 0.4031], ["Cl", "4a", 0.103, 0.5038, 0.0757], ["Cl", "4a", 0.1374, 0.2919, 0.7423], ["Cl", "4a", 0.1473, 0.7084, 0.4138]], "relaxed_in": "r²SCAN+U+rVV10 (U = 1.7 eV on Mn)", "before_relaxation": {"source": "a measured one from the Crystallography Open Database", "space_group": "Pca2_1", "cell": {"a": 11.623, "b": 9.354, "c": 9.114}, "sites": [["N", "4a", 0.046, 0.0571, 0], ["N", "4a", 0.1133, 0.864, 0.0783], ["H", "4a", 0.0032, 0.1175, 0.9544], ["H", "4a", 0.0194, 0.1334, 0.4417], ["H", "4a", 0.1197, 0.6582, 0.6716], ["H", "4a", 0.1232, 0.7742, 0.0937], ["H", "4a", 0.1423, 0.3577, 0.495], ["H", "4a", 0.162, 0.1814, 0.1098], ["H", "4a", 0.1811, 0.6412, 0.796], ["H", "4a", 0.1818, 0.3429, 0.3524], ["H", "4a", 0.2389, 0.9562, 0.2006], ["Mn", "4a", 0.0013, 0.5208, 0.333], ["C", "4a", 0.035, 0.9175, 0.9953], ["C", "4a", 0.1351, 0.0902, 0.0879], ["C", "4a", 0.177, 0.9677, 0.1372], ["O", "4a", 0.1144, 0.6529, 0.7616], ["O", "4a", 0.1238, 0.3555, 0.4062], ["Cl", "4a", 0.0989, 0.5055, 0.0825], ["Cl", "4a", 0.1379, 0.2941, 0.7479], ["Cl", "4a", 0.1431, 0.7086, 0.4191]]}}, "notes_on_the_results": {"notes": ["DFT reaches this structure both by itself and after a learned potential has taken the relaxation's first steps. No distortion of lower symmetry was looked for, except any that an order of spins or orbitals brings, so the crystal may be unstable against one.", "Through its 2 O and 4 Cl, Mn shares corners with 2 Mn (Mn–Cl–Mn 125°). That count leaves out N and C.", "The strongest bonds, judged by their lengths, form chains and separate C₃H₅N₂ groups, and the shortest contact between those is H–Cl at 2.13 Å. Between atoms other than H it is O–Cl at 3.12 Å.", "The formation energy is relative to N₂ molecules, H₂ molecules, Mn's fitted energy, graphite, O₂'s fitted energy and Cl₂'s fitted energy.", "The relaxed crystal is itself among the listed phases, and the Materials Project or the COD lists a sample in its space group.", "Occupations of the d shells' natural orbitals, out of 1 for each spin, with U = 1.7 eV on Mn: Mn, majority 1.00 × 3, 0.99 × 2 and minority 0.09 × 2, 0.02 × 3.", "The band gap is indirect, from the zone-boundary point k = (0.5, 0.5, 0) to the zone-boundary point k = (0, 0.5, 0). At their nearest, the two edges' k-points lie 0.27 Å⁻¹ apart. The least direct gap lies at the zone-boundary point k = (0, 0.5, 0). Here k is in the reciprocal axes of the conventional cell."]}, "run_times": {"relaxation_and_ground_state": ["The learned potential PET-OMat, first guess at the structure, which DFT may not use (80 atoms): 39 s on 4 vCPUs (AMD EPYC).", "r²SCAN+U+rVV10 single point, 19 runs (spin-polarised): from 21 s (80 atoms, 16 k-points, light settings) to 63 s (160 atoms, 9 k-points, light settings) on 16 vCPUs (AMD EPYC), summing to 10 min.", "r²SCAN+U+rVV10 relaxation, 4 runs (80 atoms, spin-polarised): from 48 s (8 k-points, 8 steps) to 2.0 min (54 k-points, 3 steps) on 16 vCPUs (AMD EPYC), summing to 5.1 min.", "r²SCAN+U+rVV10 single point with band energies, 2 runs (80 atoms, 54 k-points, spin-polarised): 2.2 min (bands at 31 k-points) and 3.0 min (bands at 61 k-points) on 16 vCPUs (AMD EPYC).", "Together these used 5.6 vCPU-hours."]}}